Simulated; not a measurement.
{"formula": "V7Ge", "space_group": "I4/mmm", "property": "phonon-limited electrical resistivity", "method": {"name": "An attempt at harmonic phonons and their coupling to the electrons by linear response in r²SCAN, without spin–orbit coupling, and then at the Boltzmann equation, whose result our own script scales to the converged plasma energy", "program": "dft", "known_error": "In our tests it gave 0.35 to 1.6 times the measured resistivities of 37 compounds, and typically 0.85 times."}, "notes": ["By Drude's formula, the resistivity is scaled from the plasma energy on the Fermi surface's mesh to the converged one. The mean free path isn't scaled, and its change with the mesh isn't given. With an eighth of the points on the mesh for the Fermi surface, the resistivity comes out within 1%, and the wire's differs by under 1%. The full mesh's density of states is within 3% of the converged one. The phonons' own mesh wasn't refined. At q = (0.5, 0, 0.5) in the reciprocal axes of the cell that is given, where a distortion would double the primitive cell, the phonons are merely interpolated, so an instability there could be missed.", "Spin fluctuations are left out, and if they are strong here they would add to the resistivity."], "caution": "Some of these results are doubtful; see the notes after them.", "values": {"resistivity_300K_microohm_cm": null}, "structure": {"cell": {"a": 4.239, "c": 12.024}, "sites": [["V", "2a", 0, 0, 0], ["V", "4e", 0, 0, 0.2492], ["V", "8g", 0, 0.5, 0.1307], ["Ge", "2b", 0, 0, 0.5]], "relaxed_in": "r²SCAN", "starting_structure": "a calculated one from the Alexandria database"}, "ground_state": {"method": "r²SCAN", "program": "dft", "energy_above_hull_meV_per_atom": 55, "magnetic_order": "antiferromagnetic"}, "notes_on_the_results": {"notes": ["No value is given. The ground state has moments, which a run in PBEsol didn't keep, and this calculation is of the crystal without them.", "The run's numbers follow all the same. They may be far off.", "The DFT code relaxed the crystal again in r²SCAN, where its volume is 1.0% smaller. Linear response gave its harmonic phonons and their coupling to the electrons, on a mesh that stands for a supercell 12 Å wide. The electrons' smearing of 0.4 eV, with which the phonons were calculated, can hide a weak charge-density wave. For the sums over the Fermi surface, the phonons and their coupling were interpolated onto a much denser mesh.", "By the Boltzmann equation, phonons give a perfect crystal 95.7 μΩ cm at 300 K, as the inverse of its mean conductivity. It is 84.0 in the plane of a and b, and 133 along c.", "Carriers, in r²SCAN: a plasma energy of 3.45 eV, 1.33 states per eV per atom at the Fermi level, and a root mean square speed of 0.21 × 10⁶ m/s. The plasma energy is a root mean square over directions. It is 3.70 in the plane of a and b, and 2.89 along c. The density of states is averaged over much less than 0.1 eV, and a mean over that range differs from it.", "Scattering: λ = 1.05, and λ_tr = 1.05 with each collision counted by how much it turns the current. Half of λ_tr comes from phonons under 20.4 meV. The lifetime, by Drude's formula, is 4.29 fs.", "In μΩ cm, the resistivity is 1207 λ_tr over the square of the plasma energy in eV, times 0.94 for how fully 300 K excites the phonons, and times 0.96 for the rest: the current favours the states that scatter least, and the bands change within kT of the Fermi level. With only the temperature and the phonons' excitation changed, as in Ziman's formula, it rises by 0.376% per K at 300 K, and falls to 12.3 μΩ cm at 77 K, where that formula errs high. Half of the resistivity at 77 K comes from phonons under 17.0 meV.", "The mean free path, weighted by the current, is 1.13 nm. That is so short that a real crystal's resistivity would begin to saturate, below this value. A square wire 8 nm wide along a, the best of three directions at right angles, would have 91.3 μΩ cm, if its walls scatter every electron diffusely. Wires in other directions may differ: in our two tests on cubic metals, they gave up to 7% more in NiAl, and about twice as much in ReO₃.", "The remaining notes are on the crystal's structure and ground state.", "The crystal lies 55 meV per atom above another structure of this formula, one built by analogy with a form of V₆CrGe, in space group Pm-3.", "Only some starts reach its moments, and DFT often gives such a metal moments that the real one lacks, so this one's may not be real.", "In its magnetic order, a distortion strains the crystal by up to 0.6% and shifts atoms by up to 0.02 Å, which is averaged out in the structure that is given."]}, "run_times": {"this_property": ["r²SCAN single point, 2 runs (8 atoms): 8 s (100 k-points) and 20 s (864 k-points) on 4 vCPUs (Intel Xeon).", "r²SCAN relaxation (8 atoms, 400 k-points, 5 steps): 21 s on 4 vCPUs (Intel Xeon).", "r²SCAN DFPT electron–phonon coupling with its ground state, Boltzmann resistivity and Eliashberg equations (8 atoms, 432 k-points, 16-point q-mesh, 8,192-point fine k- and q-mesh): 70 min on 60 vCPUs (Intel Xeon).", "Together these used 70 vCPU-hours."]}}